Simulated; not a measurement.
{"formula": "C12H10Na2O6P2", "space_group": "C2/c", "property": "Bader charges", "method": {"name": "r²SCAN+rVV10, with Bader's analysis of the density", "program": "our DFT code", "known_error": "In our tests on over 100 crystals, our DFT code's and VASP's mean charges of an element differed by 0.01 e in the median, and by about 0.3 e at most, in perchlorates, where our DFT code's match a calculation with all the electrons."}, "notes": ["Sites are numbered by element in the order of the structure's list, and are given only where an element's atoms differ by 0.05 e or more.", "A Bader charge is not an oxidation state: in a salt it's usually smaller, and in an alloy it also counts how the atoms share the space.", "Our own script averages the atoms' charges, and gives any maximum of the density on a bond between two like atoms of a non-metal or metalloid to those atoms.", "The remaining notes are on the crystal's structure and ground state.", "The gap in r²SCAN+rVV10 is typically 20 to 30% too narrow, by our tests."], "values": {"mean_charges_e": {"Na": 0.89, "H": 0.19, "C": -0.14, "P": 3.68, "O": -1.55}, "charges_of_unlike_sites_e": {"H1": 0.67, "H2": 0.08, "H3": 0.07, "H4": 0.06, "H5": 0.06, "C1": -0.71, "C2": -0.02, "C3": -0.04, "C4": -0.04, "C5": -0.04, "C6": -0.02, "O1": -1.59, "O2": -1.56, "O3": -1.49}, "mean_basin_volumes_Å3": {"Na": 8.4, "H": 5.3, "C": 11.4, "P": 3.4, "O": 18.0}}, "structure": {"cell": {"a": 27.742, "b": 7.393, "c": 6.343, "beta": 99.51}, "sites": [["Na", "4e", 0, 0.0437, 0.25], ["Na", "4e", 0, 0.6062, 0.25], ["H", "8f", 0.0753, 0.3514, 0.1648], ["H", "8f", 0.1076, 0.1245, 0.9161], ["H", "8f", 0.1725, 0.3985, 0.4357], ["H", "8f", 0.1861, 0.1121, 0.1472], ["H", "8f", 0.2517, 0.3852, 0.6645], ["C", "8f", 0.1339, 0.2648, 0.6602], ["C", "8f", 0.1391, 0.1828, 0.8608], ["C", "8f", 0.1754, 0.3358, 0.5921], ["C", "8f", 0.1842, 0.1762, 0.9924], ["C", "8f", 0.2206, 0.3282, 0.7235], ["C", "8f", 0.226, 0.251, 0.9286], ["P", "8f", 0.0746, 0.2941, 0.5032], ["O", "8f", 0.0386, 0.1659, 0.5781], ["O", "8f", 0.0593, 0.4914, 0.5094], ["O", "8f", 0.0786, 0.2431, 0.2643]], "relaxed_in": "r²SCAN+rVV10", "starting_structure": "a measured one from the Crystallography Open Database"}, "ground_state": {"method": "r²SCAN+rVV10", "program": "our DFT code", "energy_above_hull_meV_per_atom": 125, "magnetic_order": "none"}, "run_times": {"this_property": ["Our DFT code, r²SCAN+rVV10 single point with Bader charges (64 atoms, 60 k-points): 45 s on 16 vCPUs (AMD EPYC)."]}}